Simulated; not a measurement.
{"formula": "Ba2CaNpO6", "space_group": "P2_1/c", "property": "relaxed structure and formation energy", "method": {"name": "r²SCAN+U (U = 1 eV on Np)", "program": "dft", "known_error": "On 18 oxides and halides of Np and Pu in our tests, each left out of the fit of its elements' energies, it missed measured formation enthalpies by 0.04 eV per atom on average, but, partly against estimated enthalpies, it put some halides 0.05 to 0.27 too low."}, "notes": ["A learned potential took the relaxation's first steps, and DFT finished it. No distortion of lower symmetry was looked for, except any that an order of spins or orbitals brings, so the crystal may be unstable against one.", "The values with spin–orbit coupling rest on a further run, with no atom moved and the spins started along c. All the others leave it out.", "The hull is built from a list of measured and predicted phases of these elements, in the same method. Most of those were relaxed by a learned potential and then loosely by DFT, which in a few left the potential's cell as it was.", "The energies of the metals with a U, and of O₂, F₂ and Cl₂, each have a shift that is fitted to measured formation enthalpies.", "A label such as O1 counts that element's sites, in the structure's order.", "The formation energy is relative to bcc Ba, fcc Ca, Np's fitted energy and O₂'s fitted energy.", "Our list of phases has no other structure of this formula, so none was compared.", "The moments on neptunium are the spins alone, without the orbital moment, which opposes the spin and is usually as large or larger. The real moments on neptunium, and their order, may be quite different, or they may vanish.", "Neptunium has no stable isotope, so this crystal is radioactive.", "Its gap is called direct or indirect in the zone of the magnetic cell, which is twice as large as the crystal's primitive cell and folds its bands.", "The formation energy isn't corrected for spin–orbit coupling.", "In our tests on NpO₂ and PuO₂, the gap in r²SCAN+U was 0.9 to 1.4 eV too narrow (against the measured gaps in McCleskey et al., J. Appl. Phys. 113, 013515, 2013).", "With spin–orbit coupling a gap in r²SCAN+U is usually too narrow, so it needn't be nearer the real one than the gap without.", "r²SCAN+U can choose the wrong magnetic order, or give one to a crystal that really has none."], "caution": "Some of these results are doubtful; see the notes after them.", "values": {"formation_energy_eV_per_atom": -3.299, "energy_above_hull_meV_per_atom": 0, "band_gap_eV": 3.14, "gap_is_direct": false, "least_direct_gap_eV": 3.15, "density_g_per_cm3": 6.65, "volume_Å3_per_atom": 16.18, "magnetic_order": "antiferromagnetic", "kind_of_order_is_decided_in_this_method": false, "net_moment_μB_per_formula_unit": 0.0, "band_gap_with_spin_orbit_eV": 2.76, "dimensions_of_bonding": 3, "is_polar": false, "nearest_neighbours_Å": {"Np–O": 2.07, "Ca–O": 2.32, "Ba–O": 2.7}, "neighbours": {"Ba": "12 O at 2.70 to 3.48 Å [distorted BaO₁₂ cuboctahedron]", "Ca": "6 O at 2.32 Å [CaO₆ octahedron]", "Np": "6 O at 2.07 Å [NpO₆ octahedron]", "O1": "1 Np at 2.07 Å, 1 Ca at 2.32 Å and 3 Ba (1 at 2.70, 1 at 2.94 and 1 at 3.24 Å)", "O2": "1 Np at 2.07 Å, 1 Ca at 2.32 Å and 4 Ba at 2.76 to 3.44 Å", "O3": "1 Np at 2.07 Å, 1 Ca at 2.32 Å and 3 Ba (1 at 2.75, 1 at 2.92 and 1 at 3.14 Å)"}, "shortest_distances_of_other_pairs_Å": {"Ba–Ca": 3.66, "Ba–Np": 3.66}, "lowest_mixture_of_other_formulas": [{"formula": "Ba2NpO5", "space_group": "C2/c", "share_of_atoms": 0.8, "formation_energy_eV_per_atom": -3.226, "structure_is_from": "Alexandria"}, {"formula": "CaO", "space_group": "Fm-3m", "share_of_atoms": 0.2, "formation_energy_eV_per_atom": -3.293, "structure_is_from": "the Materials Project"}], "energy_above_that_mixture_meV_per_atom": -60}, "measured": ["Measured on Ba2CaNpO6 (phase not stated): formation enthalpy -3159.3 kJ/mol (298.15 K)."], "structure": {"cell": {"a": 6.148, "b": 6.103, "c": 10.576, "beta": 125.36}, "sites": [["Ba", "4e", 0.2547, 0.0152, 0.75], ["Ca", "2a", 0, 0, 0], ["Np", "2d", 0.5, 0, 0.5], ["O", "4e", 0.1979, 0.0098, 0.2653], ["O", "4e", 0.2812, 0.7168, 0.035], ["O", "4e", 0.3227, 0.2431, 0.0371]], "relaxed_in": "r²SCAN+U (U = 1 eV on Np)", "before_relaxation": {"source": "a calculated one from the Alexandria database", "space_group": "P2_1/c", "cell": {"a": 6.199, "b": 6.169, "c": 10.676, "beta": 125.29}, "sites": [["Ba", "4e", 0.2553, 0.0181, 0.7499], ["Ca", "2a", 0, 0, 0], ["Np", "2d", 0.5, 0, 0.5], ["O", "4e", 0.1986, 0.012, 0.2661], ["O", "4e", 0.2797, 0.7142, 0.0348], ["O", "4e", 0.3257, 0.2423, 0.0378]]}}, "notes_on_the_results": {"notes": ["The lowest orders that were compared lie within 1 meV per magnetic atom of each other, so in this method the crystal would order only below about 10 K, if at all, unless other pairs of spins couple more strongly.", "Through its 12 O, Ba shares faces with 6 Ba, 4 Ca and 4 Np, and corners with 12 Ba. Through its 6 O, Ca shares faces with 8 Ba, and corners with 6 Np. Through its 6 O, Np shares faces with 8 Ba, and corners with 6 Ca.", "The relaxed crystal is itself among the listed phases, one built by analogy with a form of Ba₂CaUO₆.", "The magnetic order is undecided, since the lowest states are too close to rank with confidence.", "Occupations of the f shells' natural orbitals, out of 1 for each spin, with U = 1 eV on Np: Np, majority 1.00, 0.37 × 3, 0.13 × 3 and minority 0.27 × 2, 0.26, 0.13, 0.12 × 2, 0.00. These 5f orbitals are found without spin–orbit coupling, which would mix them, so the real states are combinations of them.", "The electrons with a U may settle in several states, and this is the lowest that a search found in this cell.", "Its band edges weren't searched for again with spin–orbit coupling, so its gap with that may be too wide."]}, "run_times": {"relaxation_and_ground_state": ["The learned potential PET-OMat, first guess at the structure, which DFT may not use (20 atoms): 9 s on 4 vCPUs (Intel Xeon).", "r²SCAN+U single point, 8 runs (20 atoms): from 13 s (36 k-points, light settings) to 73 s (32 k-points, spin-polarised, light settings) on 4 vCPUs (Intel Xeon), summing to 7.7 min.", "r²SCAN+U single point, 12 runs (spin-polarised): from 12 s (20 atoms, 36 k-points, light settings) to 53 s (40 atoms, 54 k-points) on 16 vCPUs, summing to 5.8 min.", "r²SCAN+U search for the lowest filling of the orbitals (20 atoms, 8 k-points, spin-polarised, light settings): 1.8 min on 4 vCPUs (Intel Xeon).", "r²SCAN+U search for the lowest filling of the orbitals (40 atoms, 9 k-points, spin-polarised, light settings): 11 s on 16 vCPUs (Intel Xeon).", "r²SCAN+U relaxation (20 atoms, 36 k-points, spin-polarised, 6 steps): 52 s on 16 vCPUs (AMD EPYC).", "r²SCAN+U single point with band energies, 3 runs (40 atoms, spin-polarised): from 37 s (12 k-points, bands at 14 k-points) to 2.6 min (54 k-points, bands at 47 k-points) on 16 vCPUs (Intel Xeon), summing to 4.2 min.", "r²SCAN+U+SOC single point with band energies (40 atoms, 12 k-points, bands at 14 k-points): 7.8 min on 16 vCPUs (Intel Xeon).", "Together these used 5.7 vCPU-hours."]}}